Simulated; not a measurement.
{"formula": "CaPd6Sb4", "space_group": "P-6m2", "property": "orbital make-up of the electronic states", "method": {"name": "r²SCAN, with Löwdin's projections of the states", "program": "our DFT code", "known_error": "In our tests on 61 crystals, our DFT code and VASP agreed within 0.05 eV on a centre and 1 point on a share nine times in ten, but another choice of orbitals often changes a share by 10 to 60% of itself, and typically moves a centre by 0.1 eV, or by 0.3 for an early metal's d and 0.7 for a metal's p."}, "notes": ["Our DFT code projects the states on free atoms' orbitals, made orthogonal by Löwdin's method, and our own script averages over energy, so counts and shares are approximate.", "A shell's centre is the mean energy of the middle 80% of its filled states, over all its element's atoms, and its marks are the means around their 10% and 90% points. Its count includes its share of the bonds, so a formally empty shell has one too.", "Energies are from the Fermi level, and states are counted down to −12 eV, or −17 for Sb 5s and Sb 5p. A shell may have gaps between its marks, so its centre is a mean and needn't be a level. Weight in a distant band can pull a mark far out, and the centre too.", "Densities of states are of both spins, and are converged to about 5%, except beside narrow peaks and in dips. Those at the Fermi level are averaged over about 0.1 eV, so beside a steep edge they take in its tail.", "The rest of the states lies in shells that aren't named, such as most elements' outer s, or in no orbital, as between the atoms. Most metals' empty p shells aren't projected on, so their neighbours' counts and shares take in part of that weight.", "The empty d shell of Ca is projected on for the shares, and not for the counts.", "The d shell of Ca is wide enough to take in part of the neighbours' states, so its weight at the Fermi level can be too high.", "These states are calculated without spin–orbit coupling, which would split Sb 5p."], "structure": {"cell": {"a": 7.715, "c": 4.175}, "sites": [["Ca", "1a", 0, 0, 0], ["Pd", "3j", 0.5396, 0.4604, 0], ["Pd", "3k", 0.2032, 0.7968, 0.5], ["Sb", "1c", "1/3", "2/3", 0], ["Sb", "3k", 0.8131, 0.1869, 0.5]], "relaxed_in": "r²SCAN", "starting_structure": "a calculated one from the Alexandria database"}, "values": {"filled_shells": {"Pd 4d": {"electrons_per_atom": 9.4, "centre_eV": -3.37, "lower_mark_eV": -5.2, "upper_mark_eV": -1.8}, "Sb 5s": {"electrons_per_atom": 1.6, "centre_eV": -10.11, "lower_mark_eV": -11.5, "upper_mark_eV": -3.8}, "Sb 5p": {"electrons_per_atom": 3.5, "centre_eV": -3.92, "lower_mark_eV": -6.1, "upper_mark_eV": -0.6}}, "states_at_the_fermi_level_per_eV_per_atom": 0.38, "mean_states_per_eV_per_atom_in_ranges_from_the_fermi_level": {"−1.5 to 0 eV": 0.48, "−0.3 to 0 eV": 0.5, "0 to 0.3 eV": 0.32, "0 to 1.5 eV": 0.42}, "shares_at_the_fermi_level_percent": {"Sb 5p": 42, "Pd 4d": 37, "Sb 5s": 6, "Ca 3d": 6, "the rest": 9}, "states_at_the_fermi_level_per_eV_per_atom_of_its_element": {"Ca 3d": 0.24, "Pd 4d": 0.26, "Sb 5s": 0.064, "Sb 5p": 0.44}}, "ground_state": {"method": "r²SCAN", "program": "our DFT code", "energy_above_hull_meV_per_atom": 36, "magnetic_order": "none"}, "notes_on_the_results": {"notes": ["Within 1.5 eV of the Fermi level the density of states, per eV and atom and averaged over about 0.1 eV, is highest (0.61) at −0.35 eV. Within 1.5 eV of the Fermi level it is lowest (0.30) at the upper end of that range."]}, "run_times": {"this_property": ["Our DFT code, r²SCAN single point with density of states, 2 runs (11 atoms, 324 k-points, 1,600-point k-mesh for the density of states): 36 s each on 16 vCPUs (AMD EPYC).", "Of these, the runs added for the analysis of the shells (methods run: r²SCAN) used 9.6 vCPU-minutes.", "Of these, the runs added for the analysis of the Fermi level (methods run: r²SCAN) used 9.6 vCPU-minutes.", "A calculation may also rest on runs that weren't added for it."]}}